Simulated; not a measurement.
{"formula": "Zr2Nb", "space_group": "C2/m", "property": "orbital make-up of the electronic states", "method": {"name": "r²SCAN, with Löwdin's projections of the states", "program": "our DFT code", "known_error": "In our tests on 61 crystals, our DFT code and VASP agreed within 0.05 eV on a centre and 1 point on a share nine times in ten, but another choice of orbitals often changes a share by 10 to 60% of itself, and typically moves a centre by 0.1 eV, or by 0.3 for an early metal's d and 0.7 for a metal's p."}, "notes": ["Our DFT code projects the states on free atoms' orbitals, made orthogonal by Löwdin's method, and our own script averages over energy, so counts and shares are approximate.", "A shell's centre is the mean energy of the middle 80% of its filled states, over all its element's atoms, and its marks are the means around their 10% and 90% points. Its count includes its share of the bonds, so a formally empty shell has one too.", "Energies are from the Fermi level, and states are counted down to −17 eV. A shell may have gaps between its marks, so its centre is a mean and needn't be a level. Weight in a distant band can pull a mark far out, and the centre too.", "Densities of states are of both spins, and are converged to about 5%, except beside narrow peaks and in dips. Those at the Fermi level are averaged over about 0.1 eV, so beside a steep edge they take in its tail.", "The rest of the states lies in shells that aren't named, such as most elements' outer s, or in no orbital, as between the atoms. Most metals' empty p shells aren't projected on, so their neighbours' counts and shares take in part of that weight."], "caution": "The crystal's structure or ground state is in some doubt; see the notes after the results.", "structure": {"cell": {"a": 10.475, "b": 4.925, "c": 6.07, "beta": 124.97}, "sites": [["Zr", "4i", 0.0319, 0, 0.2812], ["Zr", "4i", 0.3297, 0, 0.9155], ["Nb", "4i", 0.3566, 0, 0.4327]], "relaxed_in": "r²SCAN", "starting_structure": "a calculated one from the Alexandria database"}, "values": {"filled_shells": {"Zr 4d": {"electrons_per_atom": 3.0, "centre_eV": -1.41, "lower_mark_eV": -2.8, "upper_mark_eV": -0.3}, "Nb 4d": {"electrons_per_atom": 4.4, "centre_eV": -1.36, "lower_mark_eV": -2.8, "upper_mark_eV": -0.3}}, "states_at_the_fermi_level_per_eV_per_atom": 1.26, "mean_states_per_eV_per_atom_in_ranges_from_the_fermi_level": {"−1.5 to 0 eV": 1.43, "−0.3 to 0 eV": 1.32, "0 to 0.3 eV": 1.1, "0 to 1.5 eV": 0.98}, "shares_at_the_fermi_level_percent": {"Zr 4d": 53, "Nb 4d": 34, "the rest": 13}, "states_at_the_fermi_level_per_eV_per_atom_of_its_element": {"Zr 4d": 0.99, "Nb 4d": 1.29}}, "ground_state": {"method": "r²SCAN", "program": "our DFT code", "energy_above_hull_meV_per_atom": 75, "magnetic_order": "none"}, "notes_on_the_results": {"notes": ["Within 1.5 eV of the Fermi level the density of states, per eV and atom and averaged over about 0.1 eV, is highest (2.01) at −1.00 eV. It stays above half of that from −1.28 to +0.93 eV. Within 1.5 eV of the Fermi level it is lowest (0.55) at +1.45 eV.", "The remaining notes are on the crystal's structure and ground state.", "Another structure of this formula, one from Alexandria in space group P4/nmm, lies 9 meV per atom below the crystal."]}, "run_times": {"this_property": ["Our DFT code, r²SCAN single point with density of states (6 atoms, 9×9×9 k-mesh, 17×17×17 k-mesh for the density of states): 43 s on 16 vCPUs (AMD EPYC)."]}}